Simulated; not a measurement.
{"formula": "Ba5Ag2Au", "space_group": "C2/c", "property": "plasma frequency and Fermi velocity", "method": {"name": "r²SCAN", "program": "The DFT code and BoltzTraP2 26.3.1", "known_error": "In our tests on 28 metals, its plasma frequencies missed the measured ones by 13% in the median and were mostly too high, most of all in the magnets Fe and FeSn, at 1.7 and 2.6 times the measured."}, "notes": ["BoltzTraP2 interpolated the bands from 1682 irreducible k-points. The sums over the Fermi surface are at 300 K, without spin–orbit coupling. The plasma frequency is Drude's, unscreened. All electrons are taken to have one mean free path λ, which isn't calculated. Correlations that make electrons heavier are left out."], "structure": {"cell": {"a": 19.759, "b": 8.085, "c": 8.874, "beta": 96.93}, "sites": [["Ba", "4e", 0, 0.0686, 0.25], ["Ba", "8f", 0.094, 0.3978, 0.92], ["Ba", "8f", 0.2112, 0.0793, 0.3116], ["Ag", "8f", 0.1003, 0.2057, 0.5747], ["Au", "4c", 0.25, 0.25, 0]], "relaxed_in": "r²SCAN", "starting_structure": "a calculated one from the Alexandria database"}, "values": {"plasma_frequency_eV": 1.57, "rms_fermi_velocity_1e5_m_per_s": 2.2, "resistivity_times_mean_free_path_1e-16_ohm_m2": 46.2, "lowest_plasma_frequency_eV": 1.25, "highest_plasma_frequency_eV": 1.72, "resistivity_times_mean_free_path_along_best_axis_1e-16_ohm_m2": 38.6, "resistivity_times_mean_free_path_along_worst_axis_1e-16_ohm_m2": 69.6}, "ground_state": {"method": "r²SCAN", "program": "dft", "energy_above_hull_meV_per_atom": 31, "magnetic_order": "none"}, "notes_on_the_results": {"notes": ["The plasma frequency is 1.72 eV along b, 1.70 at 13° from the normal to the ab plane and 1.25 at 13° from a, with a root mean square of 1.57. On their own k-mesh, these sums have 0.86 states per eV and atom at the Fermi level.", "The resistivity times λ is 38.6 × 10⁻¹⁶ Ω m² at 12° from the normal to the ab plane, 40.5 along b and 69.6 at 12° from a, with a harmonic mean of 46.2."]}, "run_times": {"this_property": ["r²SCAN single point with band energies, 9 runs (16 atoms, 72 k-points): from 30 s (bands at 36 k-points) to 5.2 min (bands at 1,682 k-points) on 16 vCPUs (Intel Xeon), summing to 18 min.", "BoltzTraP2, band interpolation and Boltzmann transport, 5 runs (16 atoms): from 2 s (9 bands, 36 irreducible k-points) to 11 s (10 bands, 1,682 irreducible k-points) on 4 vCPUs (Intel Xeon), summing to 20 s.", "Together these used 4.8 vCPU-hours."]}}